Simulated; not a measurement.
{"title": "A matched pair for the selective deposition of HfO₂: Hf(NMe₂)₄, with ethanedithiol as the inhibitor, on W(110) and on HfO₂", "precursor": "Hf(NMe₂)₄ [tetrakis(dimethylamido)hafnium]", "inhibitor": "ethanedithiol [1,2-ethanedithiol]", "series": ["Selective deposition: Hf(NMe₂)₄ [tetrakis(dimethylamido)hafnium], after each inhibitor, on two surfaces. The first is bare W(110), and the second is amorphous HfO₂ with 6.7 OH per nm²"], "method": "Plane-wave PAW DFT, on periodic slabs. Learned potentials quenched any glass and proposed the poses and paths, and r²SCAN+rVV10 refined the lowest, so it gives the structures, bond lengths and charges. The other functionals' energies are single points on those structures, with hybrids only where the slab has a gap. A lower pose or path may exist, and only a few sorts of first reaction were searched. On a layer those were up to three sorts at what is left of the surface, and one attack on the inhibitor.", "known_errors": "Such calculations failed our test of whether they predict a measured selectivity. A kinetic rule, which we fixed beforehand, turned their energies into a call of growth on one surface, on the other, or with no selectivity. It was right for 22 of 50 published cases (44%), where always saying “no selectivity” is right for 25. Of the 25 selective cases it got 6 and had 3 backwards, and it called 9 of the other 25 selective. Where all the functionals agreed it was right for 19 of 38. On 24 further cases it got 11, as does that same guess. This tests the slabs, the energies and that rule together, and says nothing of any one energy's accuracy. The simpler comparisons of rates that are given here weren't tested themselves, and neither they nor the methods' agreement should be read as a forecast of whether or where a film grows. Each surface is one small, ideal patch, which is taken to stay as it is. A rate is that of the most reactive site that was found, however scarce, so a face with few such sites can seem as reactive as one with many. Steps, grain boundaries, dirt, later reactions, the precursor's decomposition in the gas and the growth of nuclei are left out, so a ratio of first steps' rates isn't a film's selectivity. This method's transition states missed our check against measurements: r²SCAN+rVV10 put 18 of 19, mostly of small molecules on silicon and metals, lower against the gas than experiments do, and was off by 0.38 eV on average (76% of their mean size, or 3.7 decades in a rate at 250 °C), and rev-vdW-DF2 by 0.30 eV (59%). A second check judged r²SCAN+rVV10's mean errors by pass marks that we fixed beforehand. Its measurements are mostly of small molecules, and its desorptions mostly of weakly bound ones, near 200 K. The 55 free-energy barriers to desorption from metals were 22% off, mostly too high, which passes, but is no better than guessing one value for all (rev-vdW-DF2 was 30% off, mostly too low, and misses). Without Au and Ag r²SCAN+rVV10's error is 32%, which would miss. The 31 on bare oxides and graphite were 18% off, which passes (rev-vdW-DF2 was 29% off, and misses). The 20 prefactors of desorption were 1.5 decades off, mostly too high, which only just passes, but is no better than guessing one value for all. The 16 free-energy barriers to a first reaction on metals were 26% off, mostly too low, which misses (rev-vdW-DF2 was 26% off, mostly too low, and misses). The 14 free-energy barriers to a layer's decomposition on metals were 51% off, mostly too high, which misses, and is no better than guessing one value for all (rev-vdW-DF2 was 50% off, and misses). The worst was four times too high, in a perfect layer that left its fragments no free site, and 3 more layers gave no value. The 10 chances that a precursor reacts at a collision were 4.2 decades off, too high in 8, which misses, and is no better than guessing one value for all (rev-vdW-DF2 was 4.0 decades off, too high in 8, and misses). About half of those references are our estimates from the dose that saturates a face, whereas the calculation is for its best site. The 12 chances that H₂ or CH₄ reacts at a collision with a metal were 1.6 decades off, too high in 12, which passes (rev-vdW-DF2 was 1.0 decades off, too high in 10, and passes). The 43 full layers' densities were 27% off, which misses. On metals the outcome was right for 42 of 43 molecules that react on heating, and 18 of 27 that leave whole, which misses. Another 5 of its slowest cases hadn't ended. No rate was checked for a precursor of Mo, Ru or Hf, on a native oxide, or for any precursor on a layer.", "definitions": "Energies are electronic ones, in eV, with no zero-point term. A binding energy, a top and a reaction energy count from the surface and the molecule apart, and are negative where they lie lower. A reaction's top is its highest saddle, or what stands in for one, and its products may lie higher still. Its barrier is that top above the whole molecule's bound state, as it's given. No barrier was searched between that state and the gas or a path's start, so the desorption barrier is taken as the binding's size. A reaction's values are those of the site where its path was followed, and its product may lie lower at another. A table of the fastest reaction's rates takes each method's own fastest at each temperature. But on a layer each reaction's way in from the gas was followed too, and gives the top where it's the harder step. A layer's loss counts from the intact layer, with any co-reactant apart. It's that of one of the better-held molecules, so a weaker one may go sooner, and the last ones later. A method that has no value for it is given r²SCAN+rVV10's in the fates. Those and the uptakes are a freshly dosed layer's, before any co-reactant. A star marks what is bound to the surface, and ·H a molecule or ligand that has taken up a hydrogen.", "rates": {"about": "Rates are by transition-state theory, from each named method's energies on r²SCAN+rVV10's structures, with a value for each temperature. The spread is the range of the methods' logarithms. rev-vdW-DF2 and optB88-vdW are close kin, so their agreement shows little. Gases are ideal, with their translation, rigid rotation, symmetry number and spin. Calculated vibrations are r²SCAN+rVV10's harmonic ones, of the whole molecule and of the surface's light atoms that it engages. A small imaginary one counts as real, and any under 50 cm⁻¹ is raised to that. Estimated vibrations come from a rule of ours, which turns a gas's rigid motions into soft vibrations and is fitted to calculated ones, so their prefactors are only typical ones. On 919 calculated states, most of them outside that fit, it misses the free energy's thermal part by 12% on average (about 13-fold in a rate at 280 °C), and by far more with bulky ligands, so it's shifted to match a like calculated state where there is one. For a bulky precursor that is bonded or reacting on an insulator's layer, that shift instead comes from fits of ours to how tightly its structure is held, made on about 4,000 calculated states. With each face left out in turn, they miss those states' thermal part by 5% on average (about threefold in a rate at 250 °C). They're less sure in the most crowded states, and at a top that is no saddle. On a conductor's layer the same fits are used, and are less sure, since they were made on insulators. They're corrected there by half of their mean miss on the clean face, for that precursor or else for others. Every site is taken to cover 0.2 nm², to match the calculated one, to ignore its neighbours and to trap each molecule that strikes it while it's empty. Desorption follows from that by detailed balance. “At once” marks a constant over kT/h, about 10¹³ s⁻¹, where this theory fails and no spread is given. A reaction's rate is how fast an unreacted site is converted for good, if that were its only reaction. A product can fall back until its by-product leaves, or until a further step uses it up, which is assumed to take a second. Only the time that a site spends unreacted is counted, so a rate can exceed that step's. A reaction with no barrier, whose product lies below the bound molecule, is taken straight from the gas, with no wait as that molecule, so its rate is an upper limit. A layer's group that leaves as a molecule counts as lost only once it's in the gas. An H atom that splits off an arriving molecule on a metal is assumed not to return. The rate includes the wait for a molecule, so it can't exceed the collisions, and methods that all reach that limit may still differ on the barrier. Tunnelling, other conformers and a weakly bound molecule's free gliding are left out, so the spread isn't the whole error. These are single steps on an ideal face, and not rates of growth.", "celsius": [150, 250, 350], "pressures_Pa": {"precursor": 10, "inhibitor": 100}}, "surfaces": {"W(110)": {"is": "bare W(110)", "work_function_eV": {"r²SCAN+rVV10": 4.99}}, "HfO₂": {"is": "amorphous HfO₂ with 6.7 OH per nm²", "note": "This is one patch of 1.2 nm² of one glass, whose sites differ from each other and from other patches'.", "slab's_band_edges_from_the_vacuum_eV": {"r²SCAN+rVV10": {"highest_filled": -5.69, "lowest_empty": -1.4}, "HSE06-D3(BJ)": {"highest_filled": -6.39, "lowest_empty": -1.07}}}}, "precursor_on_the_clean_surfaces": {"W(110)": {"cell": "1.13 nm², 64 atoms before the gas, 3×3 k-points and 510 eV", "whole_molecule": {"held_by": "3 bonds between its Hf and the face's W and 3 bonds between its N and the face's W", "shortest_distances_Å": {"its Hf to the face's W": 2.97, "its N to the face's W": 2.3}, "its_most_stretched_bond": "Hf–N, by 7%", "bader_charge_of_the_bound_molecule_e": -0.37, "binding_energy_eV": {"r²SCAN+rVV10": -4.02, "rev-vdW-DF2": -3.41, "optB88-vdW": -3.36, "spread": "0.66 eV (16%)"}, "vibrations": "calculated", "desorption": {"log10_rate_constant_per_second": {"r²SCAN+rVV10": [-23.7, -14.6, -8.5], "rev-vdW-DF2": [-16.6, -8.8, -3.6], "optB88-vdW": [-15.9, -8.3, -3.2], "spread": [7.8, 6.3, 5.3]}}}, "fastest_reaction_by_r²SCAN+rVV10_at_250_C": {"equation": "Hf(NMe₂)₄ → C₈H₂₃HfN₄* + H*, by C–H scission", "sort": "scission of one of its C–H bonds", "lengths_at_its_top_Å": {"C–H, parting": 1.48}, "bader_charge_of_the_gas's_atoms_at_its_end_e": -1.24, "reaction_energy_eV": {"r²SCAN+rVV10": -4.89, "rev-vdW-DF2": -4.13, "optB88-vdW": -3.96, "spread": "0.93 eV (19%)"}, "vibrations": "calculated"}, "other_reactions": [{"equation": "Hf(NMe₂)₄ → Hf(NMe₂)₃* + NMe₂*", "doubts": ["Some of these results are doubtful; see the notes after them."], "r²SCAN+rVV10": {"reaction_energy_eV": -4.24}, "notes_on_the_results": {"doubts": ["At 250 °C its product mostly falls back.", "One of its bonds parts where no saddle was located, so its saddle is that of another stage."]}}]}, "HfO₂": {"cell": "1.19 nm², 105 atoms before the gas, 1×1 k-points and 540 eV", "doubts": ["Some of these results are doubtful; see the notes after them."], "whole_molecule": {"held_by": "1 bond between its Hf and the face's O, 1 bond between its N and the face's Hf and 1 hydrogen bond between its N and the face's H", "shortest_distances_Å": {"its Hf to the face's O": 2.13, "its N to the face's Hf": 2.33, "its N to the face's H": 1.88}, "its_most_stretched_bond": "Hf–N, by 11%", "bader_charge_of_the_bound_molecule_e": 0.07, "binding_energy_eV": {"r²SCAN+rVV10": -2.19, "rev-vdW-DF2": -1.83, "optB88-vdW": -2.14, "HSE06-D3(BJ)": -2.18, "ωB97M-V": -2.24, "spread": "0.41 eV (19%)"}, "vibrations": "calculated", "desorption": {"log10_rate_constant_per_second": {"r²SCAN+rVV10": [-2.5, 2.2, 5.5], "rev-vdW-DF2": [1.7, 5.7, 8.3], "optB88-vdW": [-1.9, 2.7, 5.9], "HSE06-D3(BJ)": [-2.4, 2.3, 5.5], "ωB97M-V": [-3.2, 1.7, 5.0], "spread": [4.0, 3.3]}}}, "fastest_reaction_by_r²SCAN+rVV10_at_250_C": {"equation": "O–H* + Hf(NMe₂)₄ → O–Hf(NMe₂)₃* + HNMe₂", "doubts": ["Some of these results are doubtful; see the notes after them."], "sort": "exchange of its NMe₂ with the face's O–H", "lengths_at_its_top_Å": {"O–H, parting": 1.1, "H–N, forming": 1.5, "Hf–O, forming": 2.56}, "desorption_barrier_of_the_by_product_eV": {"r²SCAN+rVV10": 1.08, "rev-vdW-DF2": 0.94, "optB88-vdW": 1.08, "HSE06-D3(BJ)": 0.92, "ωB97M-V": 1.17, "spread": "0.25 eV (23%)"}, "vibrations": "calculated and estimated", "notes_on_the_results": {"doubts": ["Another proposed path, which might be lower, came to nothing in DFT."]}}, "other_reactions": [{"equation": "Hf(NMe₂)₄ → HfC₈H₂₄N₄(H)*, with what it took from the face in brackets", "no_result": "DFT followed it, but its top, its product or its rate was unsound, so its values are left out. As calculated it wasn't clearly faster than those that are given, though it might be."}, {"equation": "Hf(NMe₂)₄ → Hf(NMe₂)₃* + NMe₂*", "no_result": "DFT followed it, but its top, its product or its rate was unsound, so its values are left out. As calculated it wasn't clearly faster than those that are given, though it might be."}], "notes_on_the_results": {"doubts": ["The face has rearranged under the bound molecule, in that 1 of its Hf–O bonds parted. The binding includes that, and no barrier to it was searched for."]}}}, "inhibitor_on_the_clean_surfaces": {"W(110)": {"cell": "1.13 nm², 64 atoms before the gas, 3×3 k-points and 510 eV", "whole_molecule": {"held_by": "4 bonds between its S and the face's W", "shortest_distances_Å": {"its S to the face's W": 2.42}, "binding_energy_eV": {"r²SCAN+rVV10": -3.15, "rev-vdW-DF2": -2.73, "optB88-vdW": -2.54, "spread": "0.61 eV (19%)"}, "vibrations": "calculated", "desorption": {"log10_prefactor_per_second_at_250_C": 19.5, "log10_rate_constant_per_second": {"r²SCAN+rVV10": [-17.1, -10.1, -5.4], "rev-vdW-DF2": [-12.0, -6.0, -1.9], "optB88-vdW": [-9.8, -4.2, -0.4], "spread": [7.3, 5.9, 5.0]}}}, "fastest_reaction_by_r²SCAN+rVV10_at_250_C": {"equation": "ethanedithiol → C₂H₅S₂* + H*", "doubts": ["Some of these results are doubtful; see the notes after them."], "sort": "a reaction in which its S–H bond parts", "bader_charge_of_the_gas's_atoms_at_its_end_e": -1.37, "reaction_energy_eV": {"r²SCAN+rVV10": -4.94, "rev-vdW-DF2": -4.35, "optB88-vdW": -4.13, "spread": "0.81 eV (16%)"}, "vibrations": "calculated", "notes_on_the_results": {"doubts": ["No barrier was found on the path to its product, so its rate is an upper limit."]}}, "other_reactions": [{"equation": "ethanedithiol → S* + C₂H₄* + S* + H* + H*, in which further bonds part too", "doubts": ["Some of these results are doubtful; see the notes after them."], "r²SCAN+rVV10": {"reaction_energy_eV": -9.6}, "notes_on_the_results": {"doubts": ["One of its bonds parts where no saddle was located, so its saddle is that of another stage.", "Its saddle is very loose, or another motion's.", "Bonds other than its own changed too, and the energies include that.", "Its reaction energy is that of a lower form of the product, to which no way was calculated."]}}, {"equation": "ethanedithiol → C₂H₅S₂* + H*, by S–H scission", "r²SCAN+rVV10": {"reaction_energy_eV": -4.74}}]}, "HfO₂": {"cell": "1.19 nm², 105 atoms before the gas, 1×1 k-points and 540 eV", "whole_molecule": {"held_by": "1 bond between its S and the face's Hf, 1 hydrogen bond between its S and the face's H and 1 hydrogen bond between its H and the face's O", "shortest_distances_Å": {"its S to the face's Hf": 2.93, "its S to the face's H": 2.33, "its H to the face's O": 2.0}, "bader_charge_of_the_bound_molecule_e": 0.05, "binding_energy_eV": {"r²SCAN+rVV10": -1.2, "rev-vdW-DF2": -1.08, "optB88-vdW": -1.27, "HSE06-D3(BJ)": -1.38, "ωB97M-V": -1.21, "spread": "0.30 eV (25%)"}, "vibrations": "calculated", "desorption": {"log10_prefactor_per_second_at_250_C": 17.3, "log10_rate_constant_per_second": {"r²SCAN+rVV10": [6.9, 8.5], "rev-vdW-DF2": [5.8, 8.0, 9.5], "optB88-vdW": [3.5, 6.1, 7.9], "HSE06-D3(BJ)": [2.2, 5.1, 7.0], "ωB97M-V": [4.2, 6.8, 8.4]}}}, "fastest_reaction_by_r²SCAN+rVV10_at_250_C": {"equation": "OH* + ethanedithiol → C₂H₅S₂* + H₂O", "sort": "condensation of its S–H with the face's O–H group", "lengths_at_its_top_Å": {"S–H, parting": 1.6, "H–O, forming": 1.26, "Hf–S, forming": 2.77}, "reaction_energy_with_the_by_product_in_the_gas_eV": {"r²SCAN+rVV10": -0.25, "rev-vdW-DF2": -0.18, "optB88-vdW": -0.25, "HSE06-D3(BJ)": -0.46, "ωB97M-V": -0.25, "spread": "0.28 eV (112%)"}, "vibrations": "calculated", "log10_prefactor_per_second_at_250_C": 12.5, "notes_on_the_results": {"doubts": ["A path with a saddle 0.20 eV lower was passed over, for its poorer product or its other stages."]}}, "other_reactions": [{"equation": "ethanedithiol → C₂H₅S₂* + H*, by S–H scission", "r²SCAN+rVV10": {"reaction_energy_eV": -0.93}, "notes_on_the_results": {"doubts": ["At 250 °C its product mostly falls back."]}}]}}, "inhibitor_layers": {"W(110)": {"form": "a layer of C₂H₅S₂ from ethanedithiol, held by S–W bonds (ethanedithiol → C₂H₅S₂* + ½ H₂)", "molecules_in_the_cell": 5, "molecules_per_nm2": 3.4, "height_Å": 4.3, "bonds_to_the_face": {"S–W": {"mean_Å": 2.51}}, "share_of_the_face_hidden_from_above": 0.9, "widest_opening_from_above_Å": 2.0, "widest_opening_with_one_missing_Å": 2.7, "energy_of_adding_the_first_eV": {"r²SCAN+rVV10": -3.91, "rev-vdW-DF2": -3.56, "optB88-vdW": -3.42, "spread": "0.49 eV (13%)"}, "loss_by_heat": {"equation": "C₂H₅S₂* → C₂H₅S* + S*", "doubts": ["Some of these results are doubtful; see the notes after them."], "reaction_energy_eV": {"r²SCAN+rVV10": -0.81, "rev-vdW-DF2": -0.72, "optB88-vdW": -0.71, "spread": "0.10 eV (12%)"}, "vibrations": "calculated and estimated", "log10_rate_of_crossing_its_top_per_molecule_per_second": {"r²SCAN+rVV10": [10.8, 11.3, 11.6], "rev-vdW-DF2": [10.9, 11.3, 11.6], "optB88-vdW": [10.6, 11.0, 11.4], "spread": [0.3, 0.3, 0.2]}, "notes_on_the_results": {"doubts": ["By r²SCAN+rVV10 at 250 °C its product mostly falls back, so its rate of crossing is an upper limit on its decomposing by this path.", "In C₂H₅S₂* → C₂H₅S* + S* nothing was followed to the gas. Its products lie where the path ended, which may be far above their lowest places. So the molecule may decompose nearly as fast as it crosses that top.", "Its molecules also rest on the face by a fully bonded N, O or S. Scissions at that atom weren't searched, so the layer may go far sooner than this."]}}, "notes_on_the_results": {"doubts": ["With one more molecule, other bonds changed as DFT relaxed it, so a denser layer of further products may form."]}}, "HfO₂": {"form": "a layer of C₂H₅S₂ from ethanedithiol, held by S–Hf bonds, in place of some of the face's OH (ethanedithiol + OH* → C₂H₅S₂* + H₂O)", "molecules_in_the_cell": 4, "molecules_per_nm2": 3.3, "height_Å": 2.9, "bonds_to_the_face": {"S–Hf": {"for_each_molecule": 2.0, "mean_Å": 2.66}}, "share_of_the_face_hidden_from_above": 0.84, "widest_opening_from_above_Å": 2.3, "widest_opening_with_one_missing_Å": 4.2, "face's_protons_left_in_the_cell": {"O–H": 5}, "energy_of_adding_the_first_eV": {"r²SCAN+rVV10": -0.24, "rev-vdW-DF2": -0.18, "optB88-vdW": -0.26, "HSE06-D3(BJ)": -0.46, "ωB97M-V": -0.26, "spread": "0.28 eV (117%)"}, "loss_by_heat": {"equation": "C₂H₅S₂* + H* → ethanedithiol", "doubts": ["Some of these results are doubtful; see the notes after them."], "note": "In r²SCAN+rVV10 its top is crossed far faster than this, and the rate is set by the escape of what leaves.", "reaction_energy_with_the_by_product_adsorbed_eV": {"r²SCAN+rVV10": 0.65, "rev-vdW-DF2": 0.56, "HSE06-D3(BJ)": 0.72, "ωB97M-V": 0.58}, "reaction_energy_with_the_by_product_in_the_gas_eV": {"r²SCAN+rVV10": 1.84, "rev-vdW-DF2": 1.61, "optB88-vdW": 1.76, "HSE06-D3(BJ)": 2.08, "ωB97M-V": 1.84, "spread": "0.47 eV (26%)"}, "vibrations": "calculated", "log10_rate_per_molecule_per_second": {"r²SCAN+rVV10": [-2.0, 1.8], "rev-vdW-DF2": [0.7, 4.0, 6.3], "optB88-vdW": [-1.0, 2.6, 5.1], "HSE06-D3(BJ)": [-5.0, -0.5, 2.4], "ωB97M-V": [-2.0, 1.9]}, "notes_on_the_results": {"doubts": ["The layer is crowded, in that its weakest molecule gains 0.5 eV less than a lone one in r²SCAN+rVV10. Any one molecule's loss can relieve that, so a fast loss may only thin the layer."]}}, "notes_on_the_results": {"doubts": ["At 200 °C, with the inhibitor at 100 Pa and what it gives off at 0.1 Pa, this layer's free energy is about 0.3 eV a cell above that of a layer of 3 molecules, by r²SCAN+rVV10 and a lone molecule's thermal terms. So it would fill only with more of the inhibitor, or less of that gas."]}}}, "precursor_on_a_full_layer": {"HfO₂": {"note": "These take the layer as given, though r²SCAN+rVV10 doesn't show it to stay at 250 or 350 °C.", "cell": "1.19 nm², with 133 atoms in the slab and its layer, 1×1 k-points and a cutoff of 540 eV", "not_searched": ["The clean face's reaction Hf(NMe₂)₄ → Hf(NMe₂)₃* + NMe₂* wasn't searched here."], "whole_molecule": {"held_by": "bonding of its Hf to an inhibitor's S", "shortest_distances_Å": {"its Hf to an inhibitor's S": 3.18}, "height_of_its_Hf_above_the_undisturbed_layer's_highest_heavy_atom_Å": 1.5, "bader_charge_of_the_bound_molecule_e": 0.0, "binding_energy_eV": {"r²SCAN+rVV10": -0.86, "optB88-vdW": -1.04, "HSE06-D3(BJ)": -0.91, "ωB97M-V": -1.01}, "vibrations": "estimated", "desorption": {"log10_rate_constant_per_second": {"r²SCAN+rVV10": [12.0, "at once", "at once"], "rev-vdW-DF2": ["at once", "at once", "at once"], "optB88-vdW": [9.7, 11.9, "at once"], "HSE06-D3(BJ)": [11.3, "at once", "at once"], "ωB97M-V": [10.2, 12.3, "at once"]}}}, "fastest_reaction_by_r²SCAN+rVV10_at_250_C": {"equation": "[C₂H₄S₂]H* + Hf(NMe₂)₄ → [C₂H₄S₂]Hf(NMe₂)₃* + HNMe₂, where the inhibitor's group is in square brackets", "sort": "an attack at the inhibitor's own S–H", "lengths_at_its_top_Å": {"S–H, parting": 1.51, "H–N, forming": 1.57, "Hf–S, forming": 2.95}, "reaction_energy_with_the_by_product_in_the_gas_eV": {"r²SCAN+rVV10": -0.9, "rev-vdW-DF2": -0.77, "optB88-vdW": -0.96, "HSE06-D3(BJ)": -1.03, "ωB97M-V": -0.93, "spread": "0.26 eV (29%)"}, "desorption_barrier_of_the_by_product_eV": {"r²SCAN+rVV10": 0.81, "rev-vdW-DF2": 0.72, "optB88-vdW": 0.85, "HSE06-D3(BJ)": 0.75, "ωB97M-V": 0.87, "spread": "0.15 eV (19%)"}, "vibrations": "calculated and estimated", "log10_prefactor_per_second_at_250_C": 13.7}, "other_reactions": [{"equation": "Hf(NMe₂)₄ → HfC₈H₂₄N₄(H)*, with what it took from the face in brackets", "doubts": ["Some of these results are doubtful; see the notes after them."], "notes_on_the_results": {"doubts": ["At 250 °C its product mostly falls back.", "Other bonds changed too, or an inhibitor was pushed up, and the energies include that."]}}]}}, "precursor_on_a_layer_with_one_molecule_missing": {"HfO₂": {"note": "These take the layer as given, though r²SCAN+rVV10 doesn't show it to stay at 250 or 350 °C.", "cell": "1.19 nm², with 126 atoms in the slab and its layer, 1×1 k-points and a cutoff of 540 eV", "not_searched": ["The clean face's reaction Hf(NMe₂)₄ → Hf(NMe₂)₃* + NMe₂* wasn't searched here."], "whole_molecule": "No adsorbed state in which it stays whole is given.", "other_reactions": [{"equation": "[C₂H₄S₂]H* + Hf(NMe₂)₄ → [C₂H₄S₂]Hf(NMe₂)₃* + HNMe₂, where the inhibitor's group is in square brackets"}, {"equation": "Hf(NMe₂)₄ → its products* (H–N formed)", "doubts": ["Some of these results are doubtful; see the notes after them."], "notes_on_the_results": {"doubts": ["No barrier was found.", "At 250 °C its product mostly falls back.", "That nothing hinders its way from the gas is the learned potential's finding alone.", "Other bonds changed too, or an inhibitor was pushed up, and the energies include that."]}}], "notes_on_the_results": {"doubts": ["No sound bound state of the whole precursor was found, but a pose reacted as DFT relaxed it."]}}}, "comparison": {"about": "These are calculated steps on ideal slabs, and no forecast of whether or where a film grows, even where the methods agree. A rule that we built on such steps called 22 of 50 published cases of selective deposition rightly (44%), where always saying “no selectivity” gets 25. What follows comes from the same states as the rates above. The precursor's uptake is how often an empty site gains it for at least a second. Where the bound molecule stays that long, every collision is assumed to count, less any that a calculated saddle before that state turns back. Otherwise it's the collisions times the chance of its likeliest reaction that leaves its central atom there. It has a range where a product can fall back or carry that atom off, or where the whole molecule, if it ignored its neighbours, would fill most sites but leaves within a second, as the further step that uses that state up takes a second or no time. Where r²SCAN+rVV10 has a by-product leave within that second, its calculated exit is the further step, and gives no range. By our own criterion the inhibitor stays where a lone molecule takes the layer's form within 100 s at 100 Pa, and then can't return to the gas within a second. A form that loses an H to a metal, or an acidic one to a bare metallic nitride's N or a metal's adsorbed O (whose hop to the metal is assumed), stays instead unless it's over 0.2 eV uphill in free energy, with that H adsorbed or gone as H₂ at 0.1 Pa, and always where we lack the H's energy. The layer is then taken to be complete, unless heat removes one of its molecules, or takes one over the top of a scission on a metal (other than a β hydrogen's), within a second, which may only thin it, and the precursor then has no rate. Nor has it where a form that wouldn't last crosses such a top, or loses one of two fragments other than H, sooner than it returns to the gas. Otherwise, where no form stays the surface is taken to be clean, though a few molecules may still break there, and where only another form does, whose layer wasn't calculated, the precursor has no rate. A layer is full by our own cut-off on what a further molecule gains, and a missing molecule's site is as it was before the inhibitor came. Further bonds, cross-links and reactions of a molecule's leftover ligands are left out, and only a few sorts of loss were searched. A form that has given off a by-product is assumed not to return, though on a hydroxylated oxide it might, by taking a neighbouring OH's proton.", "the_inhibitor's_fate": {"W(110)": {"note": "These leave out a possible way of decomposing, which wasn't searched.", "r²SCAN+rVV10": ["thins or decomposes", "thins or decomposes", "thins or decomposes"], "rev-vdW-DF2": ["thins or decomposes", "thins or decomposes", "thins or decomposes"], "optB88-vdW": ["thins or decomposes", "thins or decomposes", "thins or decomposes"]}, "HfO₂": {"rev-vdW-DF2": ["thins or decomposes", "thins or decomposes", "thins or decomposes"], "optB88-vdW": ["stays", "thins or decomposes", "thins or decomposes"], "ωB97M-V": ["stays but may not fill its layer", "thins or decomposes", "thins or decomposes"]}}, "log10_of_the_precursor's_uptake_on_W(110)_over_that_on_HfO₂": {"without the inhibitor": {"r²SCAN+rVV10": [0.0, 0.0, 0.0], "rev-vdW-DF2": [0.0, 0.0, 0.2], "optB88-vdW": [0.0, 0.0, 0.0], "spread": [0.0, 0.0, 0.2]}}, "at_250_C": {"the inhibitor": "By r²SCAN+rVV10, on W(110) the inhibitor thins or decomposes, and on HfO₂ it thins or decomposes. On W(110) heat breaks up a better-held molecule of the layer in very roughly 10^-11 s (C₂H₅S₂* → C₂H₅S* + S*, -0.8 eV), though its fragments may rejoin. What that leaves can differ from the calculated gap. On HfO₂ heat removes a better-held molecule of the layer in about 10^-2 s (C₂H₅S₂* + H* → ethanedithiol, +1.8 eV), which may only thin it, as it's crowded. What that leaves can differ from the calculated gap. By HSE06-D3(BJ), on HfO₂ it stays.", "without the inhibitor": "By r²SCAN+rVV10, on W(110) the precursor binds by 4.0 eV and stays, and is assumed to be taken up at every collision, which is an upper limit, as any barrier on its way in is left out. On HfO₂ the precursor is taken up by reacting (O–H* + Hf(NMe₂)₄ → O–Hf(NMe₂)₃* + HNMe₂), at about 10^4 s⁻¹. Its calculated uptake is within tenfold on the two by all 3 methods. It's over 1 s⁻¹ on both by all 3 methods."}}, "run_times": {"about": "Measured hours of all the calculations that this pair draws on, most of which other records share. A card is a GPU.", "programs": ["dft", "dft", "PET-MAD-S 1.6.0", "simple-dftd3 1.7"], "r²SCAN+rVV10": {"core_hours": 1393.28}, "rev-vdW-DF2": {"core_hours": 215.16}, "optB88-vdW": {"core_hours": 225.13}, "HSE06-D3(BJ)": {"core_hours": 220.31, "card_hours": 0.08}, "ωB97M-V": {"core_hours": 480.72, "card_hours": 0.17}, "searches, and other runs": {"core_hours": 603.52, "card_hours": 0.34}}}